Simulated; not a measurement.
{"formula": "Li3NbO4", "space_group": "I-43m", "property": "point defect", "of": {"defect": "F on O's site", "site": ["O", "24g", 0.123, 0.123, 0.6372]}, "method": {"name": "HSE06 supercell at one k-point, with the atoms relaxed from where r²SCAN left them after a search in PBEsol, and corrected for its size, with r²SCAN's changes of energy in a larger supercell of 256 atoms", "program": "VASP 6.6.1, with our DFT code for the band gap and the permittivities, and pydefect 0.10.1 for the correction", "known_error": "Twenty donors' levels were 0.13 eV from measured ones on average, but the eight deeper than 0.1 eV were 0.3 off and the worst 1.2; those tests had no larger supercell and no relaxation in the hybrid."}, "notes": ["Only the nearest neighbours are listed, so longer bonds may be left out. An element's sites are numbered in the order in which the structure lists them.", "The remaining notes are on the crystal's structure and ground state.", "In a wide-gap oxide of Ti, V, Nb, Ta, Mo or W, the gap in r²SCAN is typically 0 to 15% below the measured edge of absorption, by our tests."], "caution": "Some of these results are doubtful; see the notes after them.", "structure": {"cell": {"a": 8.397}, "sites": [["Li", "24g", 0.1211, 0.1211, 0.3937], ["Nb", "8c", 0.3594, 0.3594, 0.3594], ["O", "8c", 0.1134, 0.1134, 0.1134], ["O", "24g", 0.123, 0.123, 0.6372]], "relaxed_in": "r²SCAN", "starting_structure": "a measured one from the Crystallography Open Database"}, "values": {"host_band_gap_eV": 5.64, "stable_charges": [1, 0, -1], "transition_levels": [{"charges": "+1/0", "above_valence_band_eV": 4.42, "below_conduction_band_eV": 1.22}, {"charges": "0/-1", "above_valence_band_eV": 4.79, "below_conduction_band_eV": 0.86}], "capture_of_a_carrier": {"charge_before": 0, "captures": "hole", "zero_phonon_line_eV": 4.42, "relaxation_energy_eV": 1.23, "mean_phonon_energy_meV": 78, "huang_rhys_factor": 15.7, "classical_barrier_to_nonradiative_capture_eV": 2.06, "emission_peak_if_radiative_eV": 3.19, "emission_width_at_300_K_eV": 0.77}}, "ground_state": {"method": "r²SCAN", "program": "our DFT code", "energy_above_hull_meV_per_atom": 0, "magnetic_order": "none"}, "notes_on_the_results": {"notes": ["Charges from +1 to −1 were calculated, in a supercell of 128 atoms whose images lie 11.9 Å apart. There, at one mean-value k-point, away from Γ, VASP relaxed 31 defect structures with PBEsol, and then, with r²SCAN, the best at each charge that the defect held. A relaxation stops, often at its first step in the second functional, once it is predicted to gain under 4 meV more in the first or 8 meV in the second, and that gain is counted. One that runs out of steps may have up to 50 meV left. The size correction (after Kumagai and Oba) uses a static permittivity of 17.3. Each of two sites of O had its own search through the charges. The numbers here are for the site O2, on which the defect costs least in r²SCAN, to within 0.05 eV, at a charge of 0.", "VASP then relaxed the perfect cell and three of the defect's structures in HSE06, on the same lattice. The perfect cell's atoms moved by up to 0.02 Å, which gained 0.21 eV, and the defect's structures were given the same moves beforehand. The valence-band top is the perfect cell's highest level, moved by r²SCAN's step from its k-point to the true top. The gap of 5.64 eV is HSE06's by our DFT code on r²SCAN's structure, plus the 0.13 eV by which relaxing widened it at the cell's k-point.", "With r²SCAN, VASP also relaxed the states that are stable or nearly so in a larger supercell, of 256 atoms whose images lie 14.5 Å apart, and corrected them likewise. That changed their energies by 0.00 eV at +1, 0.00 eV at 0 and +0.05 eV at −1. HSE06 wasn't run in that cell, and its energies at those charges are given the same changes.", "As the Fermi level rises through the gap, the defect's charge goes from +1 to 0, then −1. (+1/0) lies 4.42 eV above the valence-band top and 1.22 eV below the conduction-band bottom. (0/−1) lies 4.79 eV above the valence-band top and 0.86 eV below the conduction-band bottom.", "Counting from the valence-band top, the study from r²SCAN's energies, in HSE06's gap of 5.51 eV on r²SCAN's structure, has (+1/0) at 4.47 eV; (0/−1) at 4.79 eV.", "At a charge of +1, it has 5 Li at 2.12 to 2.24 Å and 1 Nb at 2.14 Å, where O had 1 Nb at 1.86 Å and 5 Li at 2.05 to 2.16 Å. At a charge of 0, with one unpaired electron and 79% of the atoms' spin on one Nb, it has 5 Li at 2.06 to 2.23 Å and 1 Nb at 2.17 Å, where O had 1 Nb at 1.86 Å and 5 Li at 2.05 to 2.16 Å. At a charge of −1, it has 5 Li at 2.06 to 2.20 Å and 1 Nb at 2.23 Å, where O had 1 Nb at 1.86 Å and 5 Li at 2.05 to 2.16 Å.", "The defect's own relaxation in HSE06 gained 0.00 eV at +1, 0.05 eV at 0 and 0.02 eV at −1.", "At a charge of 0 the defect can capture a hole from the valence-band top, which frees 4.42 eV. The atoms then move, by 1.7 amu^½ Å in mass-weighted distance, and give 1.23 eV to phonons, so the emission peaks at 3.19 eV. Of that relaxation, 0.37 eV is the correction for the cell's size, mostly for the ions' polarisation beyond it. The motion and its forces are only those within the cell. By the forces that set off that motion, the phonons' mean energy is 78 meV, and so the Huang–Rhys factor is 16. That makes the band 0.73 eV wide at half its height in the cold, and 0.77 eV at 300 K. The two states' parabolas cross 2.1 eV up, which is the classical barrier to capture without light. Any error in HSE06's gap passes into these energies. Stiff modes rule the phonons' mean energy, so the Huang–Rhys factor is a lower bound. In our one test, HSE06 put the emission of C in GaN 0.6 eV too low.", "The levels on the other site are only for information, and are from r²SCAN's energies in the first supercell, counted from HSE06's valence-band top. On O1 it costs 0.12 eV more in mid-gap, and has (+1/0) at 4.55 eV; (0/−1) unsettled at 5.38 eV.", "In the study in r²SCAN, the last electron at a charge of −1 is bound hardly more deeply, if at all, than one that traps itself in the perfect crystal, which gains 0.64 eV with its self-interaction avoided. So it may belong or pass to the host, and that charge may not be stable. In such a compound of Nb, HSE06's gap may be too wide as well as too narrow, and the levels' depths err with it."]}, "run_times": {"this_property": ["Our DFT code, r²SCAN single point (32 atoms, 32 k-points): 11 s on 4 vCPUs (AMD EPYC).", "Our DFT code, HSE06 single point with band energies (32 atoms, 3×3×3 k-mesh, bands at 3 k-points): 59 s on 16 vCPUs (AMD EPYC).", "Our DFT code, r²SCAN single point with band energies (32 atoms, 4×4×4 k-mesh, bands at 4 k-points): 7 s on 4 vCPUs (AMD EPYC).", "Our DFT code, r²SCAN DFPT Γ-point phonons, permittivity and Born charges with their ground state (32 atoms, 32 k-points, further k-points of its own for the field's response): 29 s on 16 vCPUs (AMD EPYC).", "pydefect, finite-size charge corrections, 40 runs: 2 to 4 s each on 4 vCPUs (AMD EPYC), summing to 92 s.", "Its runs, timed or not, include those on the perfect crystal, and the semilocal search for the defect's structures."]}}